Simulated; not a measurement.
{"formula": "SrCaTeSe", "space_group": "R3m", "property": "large polarons", "method": {"name": "r²SCAN+rVV10, by Fröhlich's model and Feynman's solution of it, from the band masses, the Born charges and the vibrations at Γ, with the response to a field in r²SCAN", "program": "dft", "known_error": "In our tests on six simple semiconductors and halides, the electrons' coupling lay within 20% of the value that follows from measurements in five (listed by Devreese, arXiv:cond-mat/0004497) and was half of it in CuCl (whose measured phonon we took from memory), and holes, edges of d or f bands and compounds of Pb, Bi or Po weren't tested."}, "notes": ["Spin–orbit coupling is left out. Where an edge is made of the levels of Te or Se, other than s levels, it can change that carrier's mass severalfold, and the other values change with the mass.", "Masses are in electron masses, at the polar phonons' energy from each band edge, and α is the Fröhlich coupling. The model leaves out short-range forces, which can trap a carrier whatever its α.", "Here k is in the reciprocal vectors of the cell that is given.", "The remaining notes are on the crystal's structure and ground state.", "The gap in r²SCAN+rVV10 is typically 20 to 30% too narrow, by our tests.", "With spin–orbit coupling a gap in r²SCAN+rVV10 is usually too narrow, so it needn't be nearer the real one than the gap without."], "values": {"electron_frohlich_coupling": 1.38, "electron_polaron_binding_meV": 37, "electron_polaron_mass_m_e": 0.5, "hole_frohlich_coupling": 1.6, "hole_polaron_binding_meV": 43, "hole_polaron_mass_m_e": 0.81, "mean_longitudinal_polar_phonon_meV": 26}, "structure": {"cell": {"a": 4.442, "c": 21.86}, "sites": [["Sr", "3a", 0, 0, 0], ["Ca", "3a", 0, 0, 0.4895], ["Te", "3a", 0, 0, 0.2401], ["Se", "3a", 0, 0, 0.7486]], "relaxed_in": "r²SCAN+rVV10", "starting_structure": "a calculated one from the Alexandria database"}, "ground_state": {"method": "r²SCAN+rVV10", "program": "dft", "energy_above_hull_meV_per_atom": 42, "magnetic_order": "none"}, "notes_on_the_results": {"notes": ["ε∞ is 5.35 and ε₀ is 10.8, and 1/ε∞ − 1/ε₀, as a mean over directions, is 0.0943. The longitudinal polar modes that screen most lie between 23 and 29 meV.", "Electrons, at the zone-boundary point k = (0, 0.5, 1): the conductivity mass is 0.37, and α uses ⟨√m⟩² = 0.42. Summed over the polar modes, α is 1.38, and with a mean phonon of 26 meV the length √(ħ/2mω) is 18.7 Å. The polaron is bound by 37.1 meV, and its mass is 0.50. With the band's anisotropy, the coupling is taken to add to the polaron's mass as α = 1.58 would in a round band. By direction and band, the masses run from about 0.27 to 1.3 or more, so one mass stands for them only roughly.", "Holes, at Γ: the conductivity mass is 0.59, and α uses ⟨√m⟩² = 0.55, over 2 bands. Summed over the polar modes, α is 1.60, and with a mean phonon of 26 meV the length √(ħ/2mω) is 16.2 Å. The polaron is bound by 42.9 meV, and its mass is 0.81. The bands' mixing, which is left out, would make the polaron heavier. By direction and band, the masses run from about 0.20 to 1.1 or more, so one mass stands for them only roughly."]}, "run_times": {"this_property": ["r²SCAN+rVV10 finite-difference Γ-point phonons with their ground state (4 atoms, 108 k-points): 28 s on 16 vCPUs (Intel Xeon).", "r²SCAN DFPT permittivity and Born charges with their ground state (4 atoms, 108 k-points, further k-points of its own for the field's response): 37 s on 4 vCPUs (AMD EPYC).", "r²SCAN+rVV10 single point with band energies, 2 runs (4 atoms, 108 k-points): 11 s (bands at 98 k-points) and 11 s (bands at 56 k-points) on 4 vCPUs (Intel Xeon).", "Together these used 11 vCPU-minutes."]}}